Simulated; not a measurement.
{"formula": "Ba2CeNiO5", "space_group": "Cmc2_1", "property": "Bader charges", "method": {"name": "r²SCAN+U (U = 1 eV on Ce and 2.4 eV on Ni), with Bader's analysis of the density", "program": "our DFT code", "known_error": "In our tests on over 100 crystals, our DFT code's and VASP's mean charges of an element differed by 0.01 e in the median, and by about 0.3 e at most, in perchlorates, where our DFT code's match a calculation with all the electrons."}, "notes": ["Sites are numbered by element in the order of the structure's list, and are given only where an element's atoms differ by 0.05 e or more.", "A Bader charge is not an oxidation state: in a salt it's usually smaller, and in an alloy it also counts how the atoms share the space.", "Our own script averages the atoms' charges, and gives any maximum of the density on a bond between two like atoms of a non-metal or metalloid to those atoms.", "The remaining notes are on the crystal's structure and ground state.", "In our tests on oxides of divalent Mn or Ni, the gap in r²SCAN with a U was mostly too narrow, by up to 1.8 eV.", "r²SCAN+U can choose the wrong magnetic order, or give one to a crystal that really has none."], "structure": {"cell": {"a": 3.648, "b": 14.733, "c": 11.193}, "sites": [["Ba", "4a", 0, 0.1016, 0], ["Ba", "4a", 0, 0.1281, 0.3587], ["Ce", "4a", 0, 0.1997, 0.6602], ["Ni", "4a", 0, 0.4549, 0.2428], ["O", "4a", 0, 0.0422, 0.6773], ["O", "4a", 0, 0.2913, 0.0352], ["O", "4a", 0, 0.3185, 0.2884], ["O", "4a", 0, 0.3428, 0.6783], ["O", "4a", 0, 0.5048, 0.4016]], "relaxed_in": "r²SCAN+U (U = 1 eV on Ce and 2.4 eV on Ni)", "starting_structure": "a calculated one from the Alexandria database"}, "values": {"mean_charges_e": {"Ba": 1.55, "Ce": 2.27, "Ni": 1.19, "O": -1.31}, "charges_of_unlike_sites_e": {"O1": -1.28, "O2": -1.31, "O3": -1.29, "O4": -1.31, "O5": -1.36}, "mean_basin_volumes_Å3": {"Ba": 23.6, "Ce": 16.0, "Ni": 11.0, "O": 15.2}}, "ground_state": {"method": "r²SCAN+U", "program": "our DFT code", "energy_above_hull_meV_per_atom": 99, "magnetic_order": "antiferromagnetic"}, "run_times": {"this_property": ["Our DFT code, r²SCAN+U single point with Bader charges (36 atoms, 72 k-points, spin-polarised): 2.8 min on 16 vCPUs (Intel Xeon)."]}}